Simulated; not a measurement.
{"material": "amorphous SiO₂/largely crystalline HfO₂ with an oxide layer of 75% B and 25% Sm", "family": "dipole layers between amorphous silica and largely crystalline hafnia", "design": {"dopant": "Sm", "codopant": "B", "share": 75}, "added_cations_1e14_per_cm2": {"B": 5.44, "Sm": 1.81}, "method": "Learned potentials made this structure. NEP89 quenched the two films, and PET-MAD relaxed them, and then, with every mass set to 25 u, melted the middle of the stack at 5000 K, held it at 3200 K for 4.5 ps, cooled it to 1400 K in 9 ps and then to 100 K, and relaxed it. r²SCAN in our DFT code at 500 eV (PAW, Γ point, dipole correction) then relaxed it for up to 12 steps, towards 0.12 eV/Å. Atoms tagged 0 stayed where the potentials put them, and those tagged 2 moved as one body. The undoped stacks' and crystalline oxides' values were calculated beforehand in our DFT code, with the same PAW files. A threshold shift is the vacuum step of a blank, which is the same stack with a layer of HfO₂, less this stack's. The learned potential is poor for open 4f shells, so it melted Y in place of Sm, and only the DFT relaxation tells the two apart. There Sm is trivalent, with its 4f electrons held in the core, so their levels are left out of the gap.", "check_against_measurements": "This method missed its check: for six elements, differences between mean shifts were 0.32 V off, where 0.25 was allowed and predicting no change gives 0.44. That supports a large change's direction, and not its size. The other quantities are unchecked. No measured shift was compared for B. No measured shift was compared for Sm.", "limits": "There is no silicon channel, gate metal or fixed charge, and the layer was put at the interface by hand. The potentials have no explicit long-range electrostatics. PET-MAD's energies favour large dipoles more than r²SCAN's do, so it probably exaggerates differences between layers. The slab's free faces can set its gap. The melt's height is fixed by an assumed volume for each oxide, which the added thickness mostly repeats.", "note": "This is one small glass. Its step scatters from glass to glass by 0.6 to 1.2 V, depending on the layer, so only the mean of many is a prediction. A state's shares are as our DFT code divides it among the atoms, and another division would give other shares.", "caution": "Some of these results are doubtful; see the notes after them.", "zero_of_the_shifts": "The blank only adds HfO₂ to HfO₂, which should shift nothing, yet its vacuum step lies 0.26 ± 0.05 V from that of the stack with no layer, for an unknown cause. So the zero of these shifts is unsure by about that much, and those from the blank were mostly more negative than the measured ones. This layer's mean shift is negative from the blank and positive from the stack with no layer, so the calculation doesn't show which way it moves a threshold.", "threshold_shift_of_all_cells_V": {"mean": -0.208, "standard_error": 0.078, "cells": 127, "mean_from_the_stack_with_no_layer": 0.052}, "r2SCAN": {"vacuum_step_hafnia_less_silica_eV": -1.163, "slab_gap_eV": 3.922, "highest_filled_state_shares": {"O": 0.96, "Si": 0.0, "Hf": 0.04, "B": 0.0, "Sm": 0.0}, "lowest_empty_state_shares": {"O": 0.4, "Si": 0.0, "Hf": 0.58, "B": 0.01, "Sm": 0.01}, "threshold_shift_V": -0.254, "largest_force_left_eV_per_angstrom": 0.113, "dopants": {"B": {"effective_coordination_number": 2.95, "oxygen_bond_angstrom": 1.37, "share_of_its_oxygens_on_Si": 0.18, "share_of_its_oxygens_on_Hf": 0.82}, "Sm": {"effective_coordination_number": 4.08, "oxygen_bond_angstrom": 2.282, "share_of_its_oxygens_on_Si": 0.44, "share_of_its_oxygens_on_Hf": 0.67}}, "Si_O_Si_bridges": 43, "oxygens_on_one_Si": 10, "O_O_bonds": 0}, "structure_from_the_learned_potentials": {"cell_angstrom": [10.5, 10.5, 29.0], "elements": "O O O O O O Si O O O O O Si Si O O Si O O Si O O Si Si O O O Si O Si Si O O O O O Si O O O Si O O Si Si Si O Si Si Si Si Si O O Si Si O O O O O Si O O Si O O O O O O O Hf O Hf Hf O Hf Hf Hf O Hf O O O O O O O Hf Hf O Hf Hf O O O O Hf O O O Hf O O O O Hf O O O O O Hf O O O Hf Hf Hf O Hf O O O Hf Hf O O O O O O O O O O Hf Hf O O O Hf O B O O Sm O O O O B O O B O B B O O O B Sm", "tags": "11011101000011110100001111110101011001101010001011111001111110011000000121112121222212212121211121221121211211122111211112222122112212222121112211111111111111111111", "positions_angstrom": [[8.73, 6.774, 12.878], [4.964, 8.312, 16.582], [5.738, 10.232, 6.362], [4.728, 9.368, 12.718], [1.243, 5.368, 12.541], [4.322, 0.749, 10.831], [6.43, 6.566, 7.591], [10.004, 3.712, 11.141], [1.25, 0.537, 7.476], [0.655, 1.933, 5.355], [3.642, 8.702, 6.801], [6.142, 5.999, 9.112], [5.549, 5.629, 13.245], [6.886, 6.121, 10.513], [10.066, 1.253, 9.124], [4.192, 1.368, 13.383], [0.728, 7.141, 7.992], [2.187, 1.644, 9.596], [9.621, 7.134, 5.445], [8.644, 1.46, 8.33], [10.139, 5.967, 7.749], [3.02, 0.403, 5.683], [1.935, 6.83, 12.863], [10.466, 1.476, 13.438], [6.525, 0.708, 12.105], [9.109, 1.426, 12.574], [7.179, 2.085, 14.184], [0.175, 4.164, 12.558], [0.461, 9.756, 5.25], [8.056, 8.11, 12.235], [0.999, 1.764, 8.512], [2.903, 7.165, 11.574], [2.16, 6.698, 7.339], [8.179, 5.18, 10.31], [7.446, 3.164, 11.757], [4.944, 6.432, 6.876], [1.363, 0.512, 5.859], [8.058, 2.668, 9.297], [0.759, 0.116, 13.106], [7.773, 0.113, 8.104], [3.286, 0.409, 9.67], [8.379, 9.39, 5.933], [6.924, 5.268, 14.066], [7.14, 9.61, 6.99], [4.124, 10.233, 6.74], [3.674, 7.267, 7.511], [4.418, 4.591, 13.641], [10.28, 2.947, 6.34], [10.412, 9.221, 13.2], [7.539, 1.827, 12.653], [2.692, 7.839, 10.107], [8.453, 3.621, 10.571], [9.523, 4.469, 13.705], [0.056, 8.493, 7.396], [9.87, 8.713, 5.943], [4.922, 0.452, 12.304], [0.917, 2.789, 13.111], [1.217, 7.363, 9.535], [5.89, 5.611, 11.66], [6.931, 8.653, 13.277], [8.821, 6.311, 15.51], [9.252, 5.818, 6.393], [8.962, 2.128, 6.878], [7.372, 7.649, 10.84], [8.48, 5.694, 14.049], [9.746, 4.379, 5.749], [3.961, 7.389, 9.107], [6.796, 8.162, 7.654], [7.65, 5.815, 6.798], [4.055, 0.388, 8.234], [0.745, 3.134, 7.656], [2.635, 9.468, 10.05], [5.184, 6.696, 22.22], [3.576, 0.614, 18.179], [2.874, 7.259, 16.288], [6.91, 7.301, 19.356], [5.183, 2.812, 23.693], [7.472, 0.594, 19.116], [3.434, 4.108, 23.323], [0.315, 3.064, 19.623], [1.684, 2.812, 23.696], [6.935, 9.359, 23.321], [10.434, 0.329, 21.935], [6.934, 2.858, 21.739], [6.374, 9.231, 18.354], [5.186, 8.064, 23.691], [5.184, 0.004, 23.745], [2.486, 5.434, 17.462], [3.432, 2.857, 21.738], [10.271, 3.043, 16.334], [3.434, 9.358, 23.321], [8.564, 2.114, 19.975], [6.932, 4.108, 23.323], [8.564, 5.508, 17.343], [5.658, 1.511, 19.957], [1.884, 4.165, 19.779], [3.434, 0.33, 21.931], [10.091, 1.599, 15.017], [8.682, 6.694, 22.221], [10.437, 8.109, 21.735], [1.679, 6.814, 20.066], [7.406, 5.164, 18.997], [10.434, 9.356, 23.322], [4.766, 3.999, 19.243], [3.435, 5.581, 21.934], [6.695, 2.455, 18.069], [0.514, 1.933, 17.805], [1.684, 6.694, 22.219], [8.903, 7.481, 17.998], [5.21, 6.561, 20.055], [5.112, 7.18, 13.554], [8.684, 8.063, 23.692], [8.684, 0.005, 23.75], [6.699, 3.496, 19.815], [1.377, 4.123, 15.759], [3.036, 3.172, 17.032], [10.435, 2.856, 21.741], [7.121, 1.835, 16.086], [10.016, 8.331, 19.58], [4.563, 2.276, 18.065], [8.703, 9.701, 19.845], [5.185, 1.445, 22.22], [3.435, 8.107, 21.736], [1.684, 5.254, 23.746], [5.184, 5.254, 23.748], [3.322, 5.496, 19.414], [1.684, 1.444, 22.223], [8.685, 2.813, 23.696], [10.054, 4.368, 18.096], [6.675, 6.806, 17.248], [8.68, 5.254, 23.749], [6.932, 5.58, 21.933], [10.498, 9.481, 17.624], [6.938, 8.109, 21.735], [1.684, 8.062, 23.69], [6.936, 0.332, 21.933], [1.685, 0.004, 23.748], [1.692, 0.309, 18.36], [10.433, 4.108, 23.325], [1.593, 9.08, 19.536], [6.357, 10.176, 16.146], [8.336, 0.64, 17.307], [8.686, 1.446, 22.224], [10.432, 5.58, 21.935], [5.457, 6.967, 16.673], [1.427, 1.396, 20.05], [9.756, 9.132, 14.666], [8.582, 9.002, 16.333], [9.213, 9.205, 12.078], [2.133, 9.332, 16.656], [4.59, 6.058, 16.285], [8.706, 6.926, 20.239], [5.566, 8.406, 13.175], [0.853, 8.004, 12.805], [3.258, 7.544, 18.559], [0.936, 8.712, 16.916], [0.854, 7.387, 16.751], [2.284, 7.896, 19.422], [2.279, 4.268, 16.794], [2.522, 6.881, 14.383], [5.167, 2.246, 16.124], [8.333, 3.615, 16.303], [5.831, 9.331, 17.045], [3.655, 2.94, 14.598]]}, "structure_after_r2SCAN": {"cell_angstrom": [10.5, 10.5, 29.0], "elements": "O O O O O O Si O O O O O Si Si O O Si O O Si O O Si Si O O O Si O Si Si O O O O O Si O O O Si O O Si Si Si O Si Si Si Si Si O O Si Si O O O O O Si O O Si O O O O O O O Hf O Hf Hf O Hf Hf Hf O Hf O O O O O O O Hf Hf O Hf Hf O O O O Hf O O O Hf O O O O Hf O O O O O Hf O O O Hf Hf Hf O Hf O O O Hf Hf O O O O O O O O O O Hf Hf O O O Hf O B O O Sm O O O O B O O B O B B O O O B Sm", "tags": "11011101000011110100001111110101011001101010001011111001111110011000000121112121222212212121211121221121211211122111211112222122112212222121112211111111111111111111", "positions_angstrom": [[8.719, 6.616, 12.828], [4.751, 8.208, 16.498], [5.738, 10.232, 6.362], [4.87, 9.234, 12.686], [1.311, 5.232, 12.48], [4.365, 0.634, 10.802], [6.43, 6.566, 7.591], [10.018, 3.666, 11.059], [1.25, 0.537, 7.476], [0.655, 1.933, 5.355], [3.642, 8.702, 6.801], [6.142, 5.999, 9.112], [5.517, 5.466, 13.203], [6.804, 6.048, 10.547], [10.064, 1.259, 9.122], [4.362, 1.249, 13.323], [0.728, 7.141, 7.992], [2.187, 1.616, 9.603], [9.621, 7.134, 5.445], [8.644, 1.46, 8.33], [10.139, 5.967, 7.749], [3.02, 0.403, 5.683], [1.95, 6.718, 12.804], [10.592, 1.324, 13.289], [6.646, 0.53, 11.958], [9.23, 1.286, 12.44], [7.327, 1.73, 14.129], [0.221, 4.053, 12.472], [0.461, 9.756, 5.25], [8.056, 7.992, 12.288], [0.999, 1.764, 8.512], [2.927, 7.118, 11.547], [2.16, 6.698, 7.339], [8.12, 5.132, 10.385], [7.51, 3.029, 11.784], [4.944, 6.432, 6.876], [1.363, 0.512, 5.859], [8.032, 2.659, 9.281], [0.85, -0.056, 12.946], [7.773, 0.113, 8.104], [3.28, 0.375, 9.663], [8.379, 9.39, 5.933], [6.921, 5.015, 13.925], [7.14, 9.61, 6.99], [4.124, 10.233, 6.74], [3.674, 7.267, 7.511], [4.33, 4.508, 13.618], [10.28, 2.947, 6.34], [10.442, 9.087, 13.109], [7.649, 1.628, 12.573], [2.686, 7.819, 10.096], [8.442, 3.571, 10.572], [9.562, 4.313, 13.628], [0.056, 8.493, 7.396], [9.87, 8.713, 5.943], [5.041, 0.315, 12.233], [1.016, 2.66, 12.932], [1.208, 7.338, 9.539], [5.766, 5.441, 11.602], [7.029, 8.531, 13.469], [8.715, 6.159, 15.415], [9.252, 5.818, 6.393], [8.962, 2.128, 6.878], [7.209, 7.576, 10.975], [8.463, 5.499, 13.962], [9.746, 4.379, 5.749], [3.961, 7.389, 9.107], [6.796, 8.162, 7.654], [7.65, 5.815, 6.798], [4.055, 0.388, 8.234], [0.745, 3.134, 7.656], [2.601, 9.445, 10.034], [4.953, 6.577, 22.112], [3.357, 0.515, 18.072], [2.718, 7.161, 16.252], [6.693, 7.158, 19.231], [4.952, 2.693, 23.585], [7.268, 0.461, 18.956], [3.203, 3.989, 23.215], [0.098, 2.915, 19.526], [1.453, 2.694, 23.588], [6.704, 9.24, 23.213], [10.203, 0.21, 21.827], [6.703, 2.739, 21.631], [6.134, 9.109, 18.295], [4.955, 7.945, 23.583], [4.953, -0.115, 23.637], [2.285, 5.322, 17.392], [3.201, 2.738, 21.63], [10.092, 2.865, 16.222], [3.203, 9.239, 23.213], [8.338, 1.99, 19.862], [6.701, 3.989, 23.215], [8.398, 5.336, 17.25], [5.456, 1.406, 19.832], [1.643, 4.051, 19.699], [3.203, 0.211, 21.823], [10.336, 1.479, 14.872], [8.451, 6.575, 22.113], [10.206, 7.99, 21.627], [1.45, 6.702, 19.969], [7.158, 5.043, 18.836], [10.203, 9.237, 23.214], [4.539, 3.871, 19.129], [3.204, 5.462, 21.826], [6.487, 2.344, 17.956], [0.27, 1.768, 17.721], [1.452, 6.575, 22.111], [8.764, 7.29, 17.89], [5.005, 6.428, 19.945], [5.205, 7.042, 13.563], [8.453, 7.944, 23.584], [8.452, -0.114, 23.642], [6.476, 3.361, 19.702], [1.124, 4.06, 15.697], [2.75, 3.043, 16.976], [10.204, 2.737, 21.633], [6.858, 1.718, 15.982], [9.809, 8.199, 19.456], [4.335, 2.179, 17.925], [8.508, 9.587, 19.692], [4.954, 1.326, 22.112], [3.204, 7.988, 21.628], [1.453, 5.135, 23.638], [4.952, 5.135, 23.64], [3.102, 5.353, 19.33], [1.453, 1.325, 22.115], [8.454, 2.694, 23.588], [9.856, 4.205, 18.008], [6.555, 6.789, 17.062], [8.449, 5.135, 23.641], [6.702, 5.461, 21.825], [10.299, 9.328, 17.505], [6.706, 7.99, 21.628], [1.452, 7.944, 23.582], [6.705, 0.213, 21.825], [1.454, -0.115, 23.64], [1.482, 0.178, 18.253], [10.202, 3.989, 23.217], [1.384, 8.972, 19.449], [5.926, 10.231, 16.182], [8.111, 0.498, 17.133], [8.455, 1.327, 22.116], [10.201, 5.462, 21.827], [5.289, 6.879, 16.582], [1.217, 1.265, 19.952], [9.816, 9.042, 14.583], [8.363, 8.742, 16.107], [9.203, 9.071, 12.027], [1.952, 9.226, 16.556], [4.43, 5.925, 16.299], [8.472, 6.814, 20.132], [5.657, 8.28, 13.227], [0.797, 7.817, 12.708], [3.055, 7.435, 18.494], [0.745, 8.598, 16.775], [0.686, 7.269, 16.592], [2.074, 7.787, 19.349], [2.035, 4.166, 16.724], [2.519, 6.798, 14.317], [4.942, 2.27, 15.994], [8.166, 3.459, 16.175], [5.537, 9.267, 17.019], [3.37, 2.796, 14.405]]}, "notes_on_the_results": {"known_limit": "Where our DFT code holds a lanthanide's 4f shell in the core, it uses pslibrary's PAW files with an added f projector. That projector was set by agreement with VASP, so a repeat in VASP isn't wholly independent. "}, "run_times": ["melt and quench of 2 cells with the learned potential PET-MAD, 64 runs (164 atoms): 2,184 to 7,458 s each on 4 vCPUs (AMD EPYC, Intel Xeon).", "r²SCAN relaxation in our DFT code, 128 runs (164 atoms): 127 to 865 s each on 16 vCPUs (AMD EPYC, Intel Xeon).", "HSE06 single point in our DFT code, 4 runs (164 atoms): 640 to 742 s each on 16 vCPUs (AMD EPYC, Intel Xeon)."]}